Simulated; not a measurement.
{"formula": "MgUB2O7", "space_group": "Pbcm", "property": "lattice thermal conductivity", "of": {"temperature_K": 600}, "method": {"name": "the phonons' Boltzmann equation with three-phonon, four-phonon and isotope scattering, and wave-like tunnelling between branches, on forces from r²SCAN", "program": "The DFT code, and phono3py 4.13, with our own scripts for the force constants, the four-phonon rates and the isotopes' scattering", "known_error": "In our test of r²SCAN near 300 K on 44 crystals that are bonded in three dimensions, it lay typically 13% above single crystals' measured values and 50% above polycrystals', and one in ten was off by a factor of 2. Our first tests had four-phonon rates from the quartic constants alone. With this record's method, on r²SCAN's or r²SCAN+rVV10's forces from the DFT code, 68 crystals' conductivities near 300 K lay a median of 12% above their measured values, and missed them by a factor of 1.3 on average. Most of those have no molecular ion."}, "notes": ["The conductivity is a mean over directions, for the perfect lattice as it is at 0 K, whether or not that survives to this temperature.", "The force constants were fitted to the forces in 36 randomly displaced supercells, with Born charges found by perturbation theory with r²SCAN.", "The strongest bonds set the cubic forces' share, which says little of a loosely held atom.", "The carriers' medians are weighted by the heat that each mode carries, and that of the free path needn't be the product of the other two. These medians follow whichever modes still carry the heat, so more scattering can raise them.", "Branches are counted from the lowest at each wavevector.", "The phonons' mesh has 125 wavevectors, and a listed mode's share of the heat is that of all its equivalent wavevectors together. The modes nearest Γ also stand for the longer waves that the mesh misses, so their shares, and those of the lowest frequencies, depend on the mesh.", "Tunnelling between branches is in the conductivity, and is left out of the shares of the heat and of the medians.", "An element's sites are numbered in the order in which the structure lists them.", "Wavevectors q are in the reciprocal axes of the conventional cell.", "The vibrations are calculated without spin–orbit coupling, which can shift them with such heavy atoms.", "The remaining notes are on the crystal's structure and ground state.", "Where empty 5f levels set the gap, that in r²SCAN can be far narrower than a hybrid functional's, and we haven't tested it against measurement.", "With spin–orbit coupling a gap in r²SCAN is usually too narrow, so it needn't be nearer the real one than the gap without."], "caution": "The crystal's structure or ground state is in some doubt; see the notes after the results.", "structure": {"cell": {"a": 7.345, "b": 9.777, "c": 7.888}, "sites": [["Mg", "4d", 0.2347, 0.0485, 0.25], ["U", "4d", 0.2233, 0.4478, 0.25], ["B", "4d", 0.129, 0.7419, 0.25], ["B", "4d", 0.4686, 0.7879, 0.25], ["O", "4d", 0.0189, 0.6317, 0.25], ["O", "4d", 0.0756, 0.8729, 0.25], ["O", "4d", 0.3157, 0.7024, 0.25], ["O", "4d", 0.3613, 0.2331, 0.25], ["O", "4d", 0.4567, 0.9265, 0.25], ["O", "8e", 0.2266, 0.0498, 0.5207]], "relaxed_in": "r²SCAN", "starting_structure": "a measured one from the Crystallography Open Database"}, "values": {"conductivity_W_per_m_K": 2.0, "conductivity_by_axis_W_per_m_K": {"a": 2.4, "b": 1.9, "c": 1.6}, "isotopically_pure_conductivity_W_per_m_K": 2.0, "conductivity_in_100_nm_grains_W_per_m_K": 1.7, "conductivity_by_axis_within_one_100_nm_grain_W_per_m_K": {"a": 2.1, "b": 1.7, "c": 1.4}, "frequency_below_which_heat_is_carried_in_100_nm_grains_cm-1": {"50%": 63, "90%": 271}, "percent_of_heat_by_the_lowest_three_branches_in_100_nm_grains": 43, "lattice_thermal_diffusivity_mm2_per_s": 0.72, "isochoric_heat_capacity_MJ_per_m3_K": 2.73, "heat_carriers": {"median_free_path_nm": 7.9, "median_speed_km_per_s": 2.3, "median_lifetime_ps": 3.3, "percent_of_heat_capacity_that_carries_half_the_heat": 1.2}, "frequency_below_which_heat_is_carried_cm-1": {"50%": 56, "90%": 247}, "percent_of_heat_by_frequency_cm-1": {"0 to 50": 44, "50 to 100": 34, "100 to 150": 6, "150 to 200": 3, "200 to 250": 3, "250 to 300": 2, "300 to 350": 1, "350 to 400": 1, "400 to 450": 0, "450 to 500": 0, "over 500": 5}, "percent_of_heat_by_branch": {"1": 26, "2": 13, "3": 9, "4": 7, "5": 5, "6": 8, "7 to 132": 32}, "modes_that_carry_the_most_heat": [{"branch": 1, "at": "q = (1/5, 1/5, 1/5)", "equivalent_wavevectors": 8, "frequency_cm-1": 43, "speed_km_per_s": 3.0, "lifetime_ps": 8.4, "percent_of_heat": 3.5}, {"branch": 4, "at": "q = (1/5, 1/5, 0)", "equivalent_wavevectors": 4, "frequency_cm-1": 42, "speed_km_per_s": 3.2, "lifetime_ps": 11, "percent_of_heat": 3.0}, {"branch": 1, "at": "q = (0, 1/5, 1/5)", "equivalent_wavevectors": 4, "frequency_cm-1": 31, "speed_km_per_s": 3.5, "lifetime_ps": 9.5, "percent_of_heat": 3.0}, {"branch": 1, "at": "q = (1/5, 0, 1/5)", "equivalent_wavevectors": 4, "frequency_cm-1": 38, "speed_km_per_s": 3.5, "lifetime_ps": 8.7, "percent_of_heat": 2.8}, {"branch": 6, "at": "q = (1/5, 0, 1/5)", "equivalent_wavevectors": 4, "frequency_cm-1": 66, "speed_km_per_s": 5.2, "lifetime_ps": 3.6, "percent_of_heat": 2.6}, {"branch": 3, "at": "q = (1/5, 0, 0)", "equivalent_wavevectors": 2, "frequency_cm-1": 37, "speed_km_per_s": 3.7, "lifetime_ps": 10, "percent_of_heat": 2.4}, {"branch": 6, "at": "q = (1/5, 0, 0)", "equivalent_wavevectors": 2, "frequency_cm-1": 65, "speed_km_per_s": 5.8, "lifetime_ps": 4.1, "percent_of_heat": 2.4}, {"branch": 2, "at": "q = (0, 1/5, 0)", "equivalent_wavevectors": 2, "frequency_cm-1": 29, "speed_km_per_s": 4.0, "lifetime_ps": 13, "percent_of_heat": 2.4}], "heat_capacity_weighted_anharmonic_linewidth_percent_of_frequency": 4.0, "cubic_forces_at_classical_thermal_displacements_percent_of_harmonic": 20, "four_phonon_percent_of_heat_carrying_phonons_scattering": 15, "tunnelling_percent_of_conductivity": 26}, "ground_state": {"method": "r²SCAN", "program": "dft", "energy_above_hull_meV_per_atom": 0, "magnetic_order": "none"}, "notes_on_the_results": {"notes": ["The isotopes' scattering is by Tamura's formula, with each atom's density of modes from our own sum over 7,575 wavevectors, in place of phono3py's widths.", "The four-phonon rates are our own sum of the golden rule. Beside the quartic constants, their amplitude has the cubic ones in second order, which cancel much of the quartic term where stiff bonds swing.", "Resonances, which the three-phonon rates already count, are subtracted from the four-phonon ones, and a rate that then falls below zero is set to zero.", "The conductivity would be 15% higher without four-phonon scattering, and 1% lower in the relaxation-time approximation.", "Our own correction for the longest sound waves, which phono3py's mesh samples poorly, gives 11% of the conductivity.", "The grains' walls are taken to scatter every phonon. The conductivity in grains includes 0.51 W/(m K) of tunnelling, which was calculated again with the walls' scattering added to the modes' widths. The values by axis within one grain include tunnelling.", "Tunnelling isn't calculated again for the mean values without four-phonon scattering and with one isotope of each element, but is held at 0.51 W/(m K).", "By the fitted force constants, the lowest optical mode at Γ is 35 cm⁻¹, with 71% of its kinetic energy on O (28% on O6 and 19% on O3), 15% on U and 11% on B; and the lowest mode of the waves that double the cell, at q = (0, 1/2, 0), is 23 cm⁻¹, moving the atoms mostly along c, with 62% of its kinetic energy on U and 28% on O. Under 40 cm⁻¹ the fit can be off by tens of cm⁻¹, and can hide a weak instability. A mode can be low because its atoms are heavy, so these shares needn't show which atom is held most loosely.", "A separate calculation of its harmonic spectrum, by frozen waves, found no imaginary mode at its own wavevectors.", "The remaining notes are on the crystal's structure and ground state.", "The ground state's band edges weren't searched for again with spin–orbit coupling, so its gap with that may be too wide."]}, "run_times": {"this_property": ["Drawing of randomly displaced supercells: 4 s on 4 vCPUs (AMD EPYC).", "r²SCAN single point, 40 runs: from 12 s (132 atoms, 2 k-points) to 76 s (220 atoms, 3 k-points) on 16 vCPUs, summing to 22 min.", "r²SCAN DFPT permittivity and Born charges with their ground state (44 atoms, 36 k-points, 96-point k-mesh for the field's response in a reduced basis): 4.8 min on 16 vCPUs (AMD EPYC).", "phono3py and our own script, phonon Boltzmann transport with three-phonon scattering and randomly sampled four-phonon processes, after a fit of force constants to given forces (44 atoms, 125 three-phonon q-points): 23 min on 16 vCPUs (AMD EPYC).", "Together these used 13 vCPU-hours."]}}